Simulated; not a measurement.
{"material": "amorphous Ca₀.₆Ti₀.₄O₁.₄ on GaN", "family": "amorphous insulators on GaN and silicon carbide", "design": {"channel": "GaN", "host": "Ca", "guest": "Ti", "share": 0.4, "nitrogen": 0}, "what": "one periodic stack of amorphous Ca₀.₆Ti₀.₄O₁.₄ and GaN(0001), with two interfaces", "formula": "Ca28Ga120Ti19H18N120O75", "method": "Quenched from the melt with the learned potential PET-MAD, and partly relaxed in r²SCAN with the channel's inner planes held. The barriers use this stack's line-up, HSE06 edges for the channel, and dielectric-dependent PBE0 edges for the vibrating glass. The channel is two mirrored halves, whose backs are capped with hydrogen and face each other across a gap.", "check_against_measurements": {"summary": "Barriers for holes were compared with 18 photoemission values from three groups, mostly of simple oxides on GaN. A change of insulator within one group's values was 0.63 eV off, against 1.03 eV for predicting no change, but among the metal oxides alone it was hardly better than predicting no change. Barriers for electrons failed the same check (1.6 eV off, no better than no change), and oxynitrides, the interface's own dipole and the other properties are unchecked.", "properties": {"barrier for holes": {"bar": "missed, with an error in a change of 0.63 eV, where 0.5 was allowed and predicting no change gives 1.03", "least_change_taken_as_resolved": "0.65 eV"}}, "failed": {"barrier for electrons": "an error in a change of 1.63 eV, against a bar of 0.50 and 1.60 for predicting no change"}}, "known_limit": "Against 12 measured cases on GaN and SiC, ten of this method's conduction edges were within about 0.8 eV, as often high as low. MgO's was about 3 eV too low, and that of an oxide of Al and Ti 1.5 eV too high. So a change in the barrier for electrons between insulators was no better than predicting none.", "caveats": ["By our own rule, a cell is partly crystallised if its cations' strongest Bragg peak is over half a perfect crystal's. Glassy ones have 0.15 to 0.4 of it, and some lie between.", "The hybrid's gaps of these glasses can miss those of real films by about 2 eV either way. Silica's is 9.9 eV against a measured 8.9 (Afanas'ev and Stesmans, 2000), and MgO's barriers on GaN are 2.3 eV for holes and 0.1 for electrons, against a measured 1.2 and 2.8 (Supardan and colleagues, 2019)."], "quench_ps": 13.8, "partly_crystallised": false, "strongest_bragg_peak_of_the_cations": 0.2, "barriers_ev": {"electrons": 1.75, "holes": 1.053}, "r2scan_gap_at_one_k_point_ev": 2.293, "largest_force_left_ev_angstrom": 0.069, "structure_from_learned_potential": {"lattice_angstrom": [[9.567, 5.524, 0.0], [-9.567, 5.524, 0.0], [0.0, 0.0, 48.52]], "sites_fractional": [["Ga", 0.0067, 0.4991, 0.5783], ["Ga", 0.169, 0.835, 0.579], ["Ga", 0.0033, 0.006, 0.5798], ["Ga", 0.1711, 0.3367, 0.5775], ["Ga", 0.3378, 0.6705, 0.5772], ["Ga", 0.3356, 0.1691, 0.58], ["Ga", 0.5012, 0.5038, 0.5766], ["Ga", 0.666, 0.8344, 0.5769], ["Ga", 0.4979, 0.9996, 0.5781], ["Ga", 0.6696, 0.3432, 0.5763], ["Ga", 0.8379, 0.6715, 0.5797], ["Ga", 0.8335, 0.1692, 0.5791], ["N", 0.1694, 0.6687, 0.5652], ["N", 0.3325, 0.0019, 0.5652], ["N", 0.1703, 0.17, 0.5654], ["N", 0.3366, 0.5048, 0.564], ["N", 0.501, 0.8367, 0.564], ["N", 0.4987, 0.3357, 0.5644], ["N", 0.6715, 0.6689, 0.5648], ["N", 0.8338, 0.0029, 0.5656], ["N", 0.6658, 0.1704, 0.5661], ["N", 0.8428, 0.5065, 0.5655], ["N", 0.0026, 0.8366, 0.5661], ["N", 0.0014, 0.3321, 0.5649], ["Ga", 0.1669, 0.6672, 0.5249], ["Ga", 0.3329, 0.0004, 0.5251], ["Ga", 0.1674, 0.1668, 0.5252], ["Ga", 0.3337, 0.5006, 0.5242], ["Ga", 0.5, 0.8338, 0.5243], ["Ga", 0.4987, 0.3328, 0.5245], ["Ga", 0.6678, 0.6669, 0.5247], ["Ga", 0.8341, 0.0007, 0.5252], ["Ga", 0.6665, 0.1667, 0.5252], ["Ga", 0.8353, 0.5017, 0.5249], ["Ga", 0.0004, 0.8338, 0.5255], ["Ga", 0.0, 0.3329, 0.5248], ["N", 0.0, 0.5, 0.5115], ["N", 0.1667, 0.8333, 0.5115], ["N", 0.0, 0.0, 0.5115], ["N", 0.1667, 0.3333, 0.5115], ["N", 0.3333, 0.6667, 0.5115], ["N", 0.3333, 0.1667, 0.5115], ["N", 0.5, 0.5, 0.5115], ["N", 0.6667, 0.8333, 0.5115], ["N", 0.5, 0.0, 0.5115], ["N", 0.6667, 0.3333, 0.5115], ["N", 0.8333, 0.6667, 0.5115], ["N", 0.8333, 0.1667, 0.5115], ["Ga", 0.0, 0.5, 0.4712], ["Ga", 0.1667, 0.8333, 0.4712], ["Ga", 0.0, 0.0, 0.4712], ["Ga", 0.1667, 0.3333, 0.4712], ["Ga", 0.3333, 0.6667, 0.4712], ["Ga", 0.3333, 0.1667, 0.4712], ["Ga", 0.5, 0.5, 0.4712], ["Ga", 0.6667, 0.8333, 0.4712], ["Ga", 0.5, 0.0, 0.4712], ["Ga", 0.6667, 0.3333, 0.4712], ["Ga", 0.8333, 0.6667, 0.4712], ["Ga", 0.8333, 0.1667, 0.4712], ["N", 0.1667, 0.6667, 0.458], ["N", 0.3333, 1.0, 0.458], ["N", 0.1667, 0.1667, 0.458], ["N", 0.3333, 0.5, 0.458], ["N", 0.5, 0.8333, 0.458], ["N", 0.5, 0.3333, 0.458], ["N", 0.6667, 0.6667, 0.458], ["N", 0.8333, 1.0, 0.458], ["N", 0.6667, 0.1667, 0.458], ["N", 0.8333, 0.5, 0.458], ["N", 0.0, 0.8333, 0.458], ["N", 1.0, 0.3333, 0.458], ["Ga", 0.1667, 0.6667, 0.4177], ["Ga", 0.3333, 1.0, 0.4177], ["Ga", 0.1667, 0.1667, 0.4177], ["Ga", 0.3333, 0.5, 0.4177], ["Ga", 0.5, 0.8333, 0.4177], ["Ga", 0.5, 0.3333, 0.4177], ["Ga", 0.6667, 0.6667, 0.4177], ["Ga", 0.8333, 1.0, 0.4177], ["Ga", 0.6667, 0.1667, 0.4177], ["Ga", 0.8333, 0.5, 0.4177], ["Ga", 0.0, 0.8333, 0.4177], ["Ga", 1.0, 0.3333, 0.4177], ["N", 0.0, 0.5, 0.4045], ["N", 0.1667, 0.8333, 0.4045], ["N", 0.0, 0.0, 0.4045], ["N", 0.1667, 0.3333, 0.4045], ["N", 0.3333, 0.6667, 0.4045], ["N", 0.3333, 0.1667, 0.4045], ["N", 0.5, 0.5, 0.4045], ["N", 0.6667, 0.8333, 0.4045], ["N", 0.5, 0.0, 0.4045], ["N", 0.6667, 0.3333, 0.4045], ["N", 0.8333, 0.6667, 0.4045], ["N", 0.8333, 0.1667, 0.4045], ["Ga", 0.0, 0.5, 0.3642], ["Ga", 0.1667, 0.8333, 0.3642], ["Ga", 0.0, 0.0, 0.3642], ["Ga", 0.1667, 0.3333, 0.3642], ["Ga", 0.3333, 0.6667, 0.3642], ["Ga", 0.3333, 0.1667, 0.3642], ["Ga", 0.5, 0.5, 0.3642], ["Ga", 0.6667, 0.8333, 0.3642], ["Ga", 0.5, 0.0, 0.3642], ["Ga", 0.6667, 0.3333, 0.3642], ["Ga", 0.8333, 0.6667, 0.3642], ["Ga", 0.8333, 0.1667, 0.3642], ["N", 0.1667, 0.6667, 0.351], ["N", 0.3333, 1.0, 0.351], ["N", 0.1667, 0.1667, 0.351], ["N", 0.3333, 0.5, 0.351], ["N", 0.5, 0.8333, 0.351], ["N", 0.5, 0.3333, 0.351], ["N", 0.6667, 0.6667, 0.351], ["N", 0.8333, 1.0, 0.351], ["N", 0.6667, 0.1667, 0.351], ["N", 0.8333, 0.5, 0.351], ["N", 0.0, 0.8333, 0.351], ["N", 1.0, 0.3333, 0.351], ["H", 0.3333, 1.0, 0.3299], ["H", 0.1667, 0.1667, 0.3299], ["H", 0.3333, 0.5, 0.3299], ["H", 0.5, 0.8333, 0.3299], ["H", 0.6667, 0.6667, 0.3299], ["H", 0.6667, 0.1667, 0.3299], ["H", 0.8333, 0.5, 0.3299], ["H", 0.0, 0.8333, 0.3299], ["H", 1.0, 0.3333, 0.3299], ["Ga", 0.9912, 0.4905, 0.9959], ["Ga", 0.1676, 0.8305, 0.9993], ["Ga", 0.0028, 0.0033, 0.0009], ["Ga", 0.1693, 0.3338, 0.999], ["Ga", 0.3322, 0.6636, 0.999], ["Ga", 0.3337, 0.1661, 0.0015], ["Ga", 0.4987, 0.5018, 0.0011], ["Ga", 0.6642, 0.8286, 0.0012], ["Ga", 0.501, 0.9973, 0.9977], ["Ga", 0.6658, 0.3405, 0.996], ["Ga", 0.8363, 0.6766, 0.9972], ["Ga", 0.8352, 0.1628, 0.0094], ["N", 0.1606, 0.6592, 0.0114], ["N", 0.3365, 0.9978, 0.013], ["N", 0.168, 0.1691, 0.0137], ["N", 0.331, 0.4988, 0.0139], ["N", 0.4979, 0.833, 0.0127], ["N", 0.5009, 0.3337, 0.0128], ["N", 0.6677, 0.6651, 0.0139], ["N", 0.8328, 0.9954, 0.0153], ["N", 0.6678, 0.1686, 0.0109], ["N", 0.8329, 0.5044, 0.011], ["N", 0.0044, 0.8367, 0.0126], ["N", 0.0021, 0.3323, 0.0132], ["Ga", 0.1657, 0.6653, 0.0523], ["Ga", 0.3334, 0.9989, 0.0532], ["Ga", 0.167, 0.1675, 0.0537], ["Ga", 0.3333, 0.5002, 0.0536], ["Ga", 0.4991, 0.8331, 0.0531], ["Ga", 0.5008, 0.3339, 0.0531], ["Ga", 0.6675, 0.666, 0.0536], ["Ga", 0.8333, 0.9971, 0.0552], ["Ga", 0.6637, 0.1672, 0.0535], ["Ga", 0.8336, 0.5013, 0.0517], ["Ga", 0.0004, 0.8328, 0.053], ["Ga", 0.0036, 0.3369, 0.0541], ["N", 0.0, 0.5, 0.0667], ["N", 0.1667, 0.8333, 0.0667], ["N", 0.0, 0.0, 0.0667], ["N", 0.1667, 0.3333, 0.0667], ["N", 0.3333, 0.6667, 0.0667], ["N", 0.3333, 0.1667, 0.0667], ["N", 0.5, 0.5, 0.0667], ["N", 0.6667, 0.8333, 0.0667], ["N", 0.5, 0.0, 0.0667], ["N", 0.6667, 0.3333, 0.0667], ["N", 0.8333, 0.6667, 0.0667], ["N", 0.8333, 0.1667, 0.0667], ["Ga", 0.0, 0.5, 0.1071], ["Ga", 0.1667, 0.8333, 0.1071], ["Ga", 0.0, 0.0, 0.1071], ["Ga", 0.1667, 0.3333, 0.1071], ["Ga", 0.3333, 0.6667, 0.1071], ["Ga", 0.3333, 0.1667, 0.1071], ["Ga", 0.5, 0.5, 0.1071], ["Ga", 0.6667, 0.8333, 0.1071], ["Ga", 0.5, 0.0, 0.1071], ["Ga", 0.6667, 0.3333, 0.1071], ["Ga", 0.8333, 0.6667, 0.1071], ["Ga", 0.8333, 0.1667, 0.1071], ["N", 0.1667, 0.6667, 0.1202], ["N", 0.3333, 1.0, 0.1202], ["N", 0.1667, 0.1667, 0.1202], ["N", 0.3333, 0.5, 0.1202], ["N", 0.5, 0.8333, 0.1202], ["N", 0.5, 0.3333, 0.1202], ["N", 0.6667, 0.6667, 0.1202], ["N", 0.8333, 1.0, 0.1202], ["N", 0.6667, 0.1667, 0.1202], ["N", 0.8333, 0.5, 0.1202], ["N", 0.0, 0.8333, 0.1202], ["N", 1.0, 0.3333, 0.1202], ["Ga", 0.1667, 0.6667, 0.1606], ["Ga", 0.3333, 1.0, 0.1606], ["Ga", 0.1667, 0.1667, 0.1606], ["Ga", 0.3333, 0.5, 0.1606], ["Ga", 0.5, 0.8333, 0.1606], ["Ga", 0.5, 0.3333, 0.1606], ["Ga", 0.6667, 0.6667, 0.1606], ["Ga", 0.8333, 1.0, 0.1606], ["Ga", 0.6667, 0.1667, 0.1606], ["Ga", 0.8333, 0.5, 0.1606], ["Ga", 0.0, 0.8333, 0.1606], ["Ga", 1.0, 0.3333, 0.1606], ["N", 0.0, 0.5, 0.1738], ["N", 0.1667, 0.8333, 0.1738], ["N", 0.0, 0.0, 0.1738], ["N", 0.1667, 0.3333, 0.1738], ["N", 0.3333, 0.6667, 0.1738], ["N", 0.3333, 0.1667, 0.1738], ["N", 0.5, 0.5, 0.1738], ["N", 0.6667, 0.8333, 0.1738], ["N", 0.5, 0.0, 0.1738], ["N", 0.6667, 0.3333, 0.1738], ["N", 0.8333, 0.6667, 0.1738], ["N", 0.8333, 0.1667, 0.1738], ["Ga", 0.0, 0.5, 0.2141], ["Ga", 0.1667, 0.8333, 0.2141], ["Ga", 0.0, 0.0, 0.2141], ["Ga", 0.1667, 0.3333, 0.2141], ["Ga", 0.3333, 0.6667, 0.2141], ["Ga", 0.3333, 0.1667, 0.2141], ["Ga", 0.5, 0.5, 0.2141], ["Ga", 0.6667, 0.8333, 0.2141], ["Ga", 0.5, 0.0, 0.2141], ["Ga", 0.6667, 0.3333, 0.2141], ["Ga", 0.8333, 0.6667, 0.2141], ["Ga", 0.8333, 0.1667, 0.2141], ["N", 0.1667, 0.6667, 0.2273], ["N", 0.3333, 1.0, 0.2273], ["N", 0.1667, 0.1667, 0.2273], ["N", 0.3333, 0.5, 0.2273], ["N", 0.5, 0.8333, 0.2273], ["N", 0.5, 0.3333, 0.2273], ["N", 0.6667, 0.6667, 0.2273], ["N", 0.8333, 1.0, 0.2273], ["N", 0.6667, 0.1667, 0.2273], ["N", 0.8333, 0.5, 0.2273], ["N", 0.0, 0.8333, 0.2273], ["N", 1.0, 0.3333, 0.2273], ["H", 0.3333, 1.0, 0.2483], ["H", 0.1667, 0.1667, 0.2483], ["H", 0.3333, 0.5, 0.2483], ["H", 0.5, 0.8333, 0.2483], ["H", 0.6667, 0.6667, 0.2483], ["H", 0.6667, 0.1667, 0.2483], ["H", 0.8333, 0.5, 0.2483], ["H", 0.0, 0.8333, 0.2483], ["H", 1.0, 0.3333, 0.2483], ["Ca", 0.4808, 0.7566, 0.8162], ["Ti", 0.3276, 0.714, 0.8763], ["O", 0.5734, 0.4093, 0.6631], ["O", 0.6374, 0.8156, 0.6143], ["Ca", 0.6696, 0.537, 0.938], ["Ti", 0.655, 0.5255, 0.6336], ["O", 0.3544, 0.832, 0.8428], ["O", 0.3366, 0.0247, 0.7216], ["O", 0.99, 0.0306, 0.9638], ["Ca", 0.5496, 0.196, 0.6378], ["O", 0.7763, 0.009, 0.9239], ["Ca", 0.7689, 0.2187, 0.9463], ["O", 0.203, 0.7828, 0.7903], ["O", 0.2026, 0.7415, 0.8954], ["O", 0.8405, 0.7215, 0.9602], ["O", 0.9, 0.9424, 0.731], ["O", 0.9122, 0.0108, 0.7873], ["O", 0.3369, 0.6504, 0.9614], ["Ti", 0.9866, 0.3373, 0.7464], ["O", 0.3193, 0.5725, 0.7913], ["Ca", 0.2031, 0.809, 0.7016], ["O", 0.0493, 0.823, 0.7324], ["O", 0.2812, 0.0227, 0.8279], ["O", 0.3089, 0.5701, 0.8496], ["O", 0.5065, 0.8454, 0.6599], ["O", 0.8059, 0.0985, 0.6719], ["O", 0.3236, 0.9518, 0.6642], ["O", 0.0564, 0.4335, 0.7777], ["O", 0.0076, 0.0139, 0.6168], ["Ca", 0.6912, 0.6142, 0.7714], ["O", 0.2047, 0.3782, 0.6145], ["O", 0.6981, 0.9971, 0.824], ["O", 0.8248, 0.3751, 0.6587], ["O", 0.741, 0.6342, 0.7205], ["O", 0.9643, 0.9113, 0.6771], ["Ca", 0.3219, 0.3264, 0.7538], ["O", 0.9597, 0.9228, 0.9114], ["O", 0.3134, 0.1377, 0.964], ["O", 0.5112, 0.8166, 0.8828], ["O", 0.2371, 0.6826, 0.7346], ["Ti", 0.3334, 0.0037, 0.9466], ["O", 0.7894, 0.4742, 0.7828], ["Ti", 0.9076, 0.779, 0.7062], ["Ca", 0.7708, 0.4356, 0.7005], ["O", 0.6662, 0.3382, 0.9584], ["O", 0.0769, 0.355, 0.6632], ["Ca", 0.8893, 0.232, 0.8049], ["O", 0.6826, 0.8453, 0.9646], ["Ti", 0.8924, 0.2671, 0.6499], ["Ti", 0.8021, 0.9108, 0.8171], ["O", 0.1799, 0.0717, 0.77], ["Ti", 0.3596, 0.6618, 0.7571], ["Ca", 0.9849, 0.624, 0.6434], ["Ca", 0.345, 0.9875, 0.7666], ["O", 0.3228, 0.5924, 0.9108], ["O", 0.5708, 0.1564, 0.6844], ["Ca", 0.7685, 0.8951, 0.8838], ["O", 0.1993, 0.6614, 0.6608], ["O", 0.3473, 0.1729, 0.6177], ["O", 0.4708, 0.9805, 0.6159], ["O", 0.2607, 0.1701, 0.6793], ["Ti", 0.3382, 0.4811, 0.9419], ["O", 0.952, 0.664, 0.687], ["O", 0.359, 0.5385, 0.6616], ["Ca", 0.5236, 0.08, 0.8335], ["Ti", 0.407, 0.1664, 0.6989], ["O", 0.6527, 0.6842, 0.9073], ["Ti", 0.3325, 0.8417, 0.6385], ["Ti", 0.6121, 0.0098, 0.6828], ["O", 0.6487, 0.6819, 0.6589], ["O", 0.671, 0.7289, 0.8119], ["Ti", 0.1755, 0.4698, 0.8186], ["O", 0.3579, 0.3745, 0.9158], ["O", 0.0128, 0.4524, 0.8298], ["Ca", 0.1514, 0.6295, 0.9369], ["Ca", 0.5321, 0.8172, 0.932], ["O", 0.9702, 0.443, 0.9593], ["Ti", 0.0039, 0.9296, 0.7605], ["Ca", 0.1615, 0.9999, 0.6435], ["Ca", 0.8733, 0.541, 0.8279], ["O", 0.4737, 0.3223, 0.7192], ["O", 0.1876, 0.3413, 0.9605], ["Ca", 0.1944, 0.5086, 0.7011], ["O", 0.926, 0.7746, 0.781], ["O", 0.5021, 0.8231, 0.7693], ["Ca", 0.1013, 0.8712, 0.8862], ["O", 0.0397, 0.4923, 0.6165], ["O", 0.6638, 0.3891, 0.6128], ["Ti", 0.512, 0.6977, 0.6407], ["O", 0.1298, 0.2929, 0.8176], ["O", 0.6563, 0.327, 0.8306], ["O", 0.4058, 0.5578, 0.7345], ["O", 0.507, 0.5238, 0.6157], ["Ca", 0.4599, 0.5425, 0.8832], ["O", 0.5996, 0.9406, 0.7139], ["O", 0.5422, 0.1386, 0.7883], ["Ca", 0.7218, 0.9692, 0.7522], ["Ca", 0.1262, 0.0919, 0.8164], ["Ti", 0.8494, 0.8987, 0.9424], ["Ca", 0.3338, 0.3315, 0.6442], ["Ca", 0.533, 0.5417, 0.6984], ["O", 0.4912, 0.5141, 0.9633], ["Ca", 0.8248, 0.9122, 0.6429], ["O", 0.5029, 0.0078, 0.958], ["O", 0.9575, 0.4504, 0.7237], ["O", 0.0451, 0.7488, 0.8449], ["Ti", 0.6164, 0.326, 0.7938], ["Ti", 0.1926, 0.5079, 0.6368], ["O", 0.3441, 0.674, 0.6164], ["Ca", 0.0221, 0.6299, 0.7617], ["O", 0.8277, 0.1836, 0.6169], ["O", 0.1737, 0.8202, 0.6178], ["O", 0.2835, 0.0289, 0.9137], ["O", 0.1933, 0.836, 0.9609], ["Ca", 0.172, 0.1549, 0.9318], ["O", 0.8299, 0.6677, 0.6189], ["O", 0.9219, 0.9519, 0.8453], ["O", 0.1172, 0.3048, 0.7279], ["Ca", 0.0343, 0.1206, 0.698], ["O", 0.8301, 0.1919, 0.7591], ["O", 0.5052, 0.3937, 0.7832], ["Ti", 0.2052, 0.8349, 0.8256]]}, "structure_after_r2scan": {"lattice_angstrom": [[9.567, 5.524, 0.0], [-9.567, 5.524, 0.0], [0.0, 0.0, 48.52]], "sites_fractional": [["Ga", 0.0043, 0.4968, 0.5787], ["Ga", 0.1662, 0.8319, 0.5794], ["Ga", 0.0008, 0.0035, 0.5803], ["Ga", 0.1685, 0.3346, 0.5779], ["Ga", 0.3352, 0.6678, 0.5778], ["Ga", 0.3331, 0.1664, 0.5803], ["Ga", 0.4986, 0.5012, 0.5769], ["Ga", 0.6631, 0.8318, 0.5778], ["Ga", 0.4947, 0.9966, 0.5788], ["Ga", 0.6674, 0.3409, 0.5768], ["Ga", 0.8347, 0.6688, 0.5802], ["Ga", 0.8308, 0.1671, 0.5793], ["N", 0.1676, 0.6664, 0.5655], ["N", 0.33, 0.9991, 0.5655], ["N", 0.1679, 0.168, 0.5657], ["N", 0.3343, 0.5028, 0.5643], ["N", 0.4987, 0.8342, 0.5646], ["N", 0.4968, 0.3338, 0.5646], ["N", 0.6688, 0.6667, 0.5652], ["N", 0.8312, 0.0003, 0.566], ["N", 0.6627, 0.1678, 0.5663], ["N", 0.8404, 0.5046, 0.5658], ["N", 0.0001, 0.8341, 0.5665], ["N", 0.9991, 0.3301, 0.5651], ["Ga", 0.1668, 0.667, 0.5251], ["Ga", 0.3326, 0.0001, 0.5253], ["Ga", 0.1671, 0.1666, 0.5255], ["Ga", 0.3334, 0.5005, 0.5244], ["Ga", 0.4998, 0.8336, 0.5246], ["Ga", 0.4985, 0.3327, 0.5247], ["Ga", 0.6676, 0.6668, 0.5249], ["Ga", 0.8336, 0.0003, 0.5255], ["Ga", 0.6659, 0.1663, 0.5254], ["Ga", 0.8351, 0.5016, 0.5252], ["Ga", 0.0, 0.8335, 0.5257], ["Ga", 0.9999, 0.3328, 0.5249], ["N", 0.0, 0.5, 0.5115], ["N", 0.1667, 0.8333, 0.5115], ["N", 0.0, 0.0, 0.5115], ["N", 0.1667, 0.3333, 0.5115], ["N", 0.3333, 0.6667, 0.5115], ["N", 0.3333, 0.1667, 0.5115], ["N", 0.5, 0.5, 0.5115], ["N", 0.6667, 0.8333, 0.5115], ["N", 0.5, 0.0, 0.5115], ["N", 0.6667, 0.3333, 0.5115], ["N", 0.8333, 0.6667, 0.5115], ["N", 0.8333, 0.1667, 0.5115], ["Ga", 0.0, 0.5, 0.4712], ["Ga", 0.1667, 0.8333, 0.4712], ["Ga", 0.0, 0.0, 0.4712], ["Ga", 0.1667, 0.3333, 0.4712], ["Ga", 0.3333, 0.6667, 0.4712], ["Ga", 0.3333, 0.1667, 0.4712], ["Ga", 0.5, 0.5, 0.4712], ["Ga", 0.6667, 0.8333, 0.4712], ["Ga", 0.5, 0.0, 0.4712], ["Ga", 0.6667, 0.3333, 0.4712], ["Ga", 0.8333, 0.6667, 0.4712], ["Ga", 0.8333, 0.1667, 0.4712], ["N", 0.1667, 0.6667, 0.458], ["N", 0.3333, 1.0, 0.458], ["N", 0.1667, 0.1667, 0.458], ["N", 0.3333, 0.5, 0.458], ["N", 0.5, 0.8333, 0.458], ["N", 0.5, 0.3333, 0.458], ["N", 0.6667, 0.6667, 0.458], ["N", 0.8333, 1.0, 0.458], ["N", 0.6667, 0.1667, 0.458], ["N", 0.8333, 0.5, 0.458], ["N", 0.0, 0.8333, 0.458], ["N", 1.0, 0.3333, 0.458], ["Ga", 0.1667, 0.6667, 0.4177], ["Ga", 0.3333, 1.0, 0.4177], ["Ga", 0.1667, 0.1667, 0.4177], ["Ga", 0.3333, 0.5, 0.4177], ["Ga", 0.5, 0.8333, 0.4177], ["Ga", 0.5, 0.3333, 0.4177], ["Ga", 0.6667, 0.6667, 0.4177], ["Ga", 0.8333, 1.0, 0.4177], ["Ga", 0.6667, 0.1667, 0.4177], ["Ga", 0.8333, 0.5, 0.4177], ["Ga", 0.0, 0.8333, 0.4177], ["Ga", 1.0, 0.3333, 0.4177], ["N", 0.0, 0.5, 0.4045], ["N", 0.1667, 0.8333, 0.4045], ["N", 0.0, 0.0, 0.4045], ["N", 0.1667, 0.3333, 0.4045], ["N", 0.3333, 0.6667, 0.4045], ["N", 0.3333, 0.1667, 0.4045], ["N", 0.5, 0.5, 0.4045], ["N", 0.6667, 0.8333, 0.4045], ["N", 0.5, 0.0, 0.4045], ["N", 0.6667, 0.3333, 0.4045], ["N", 0.8333, 0.6667, 0.4045], ["N", 0.8333, 0.1667, 0.4045], ["Ga", 0.0, 0.5, 0.3642], ["Ga", 0.1667, 0.8333, 0.3642], ["Ga", 0.0, 0.0, 0.3642], ["Ga", 0.1667, 0.3333, 0.3642], ["Ga", 0.3333, 0.6667, 0.3642], ["Ga", 0.3333, 0.1667, 0.3642], ["Ga", 0.5, 0.5, 0.3642], ["Ga", 0.6667, 0.8333, 0.3642], ["Ga", 0.5, 0.0, 0.3642], ["Ga", 0.6667, 0.3333, 0.3642], ["Ga", 0.8333, 0.6667, 0.3642], ["Ga", 0.8333, 0.1667, 0.3642], ["N", 0.1667, 0.6667, 0.351], ["N", 0.3333, 1.0, 0.351], ["N", 0.1667, 0.1667, 0.351], ["N", 0.3333, 0.5, 0.351], ["N", 0.5, 0.8333, 0.351], ["N", 0.5, 0.3333, 0.351], ["N", 0.6667, 0.6667, 0.351], ["N", 0.8333, 1.0, 0.351], ["N", 0.6667, 0.1667, 0.351], ["N", 0.8333, 0.5, 0.351], ["N", 0.0, 0.8333, 0.351], ["N", 1.0, 0.3333, 0.351], ["H", 0.3333, 1.0, 0.3299], ["H", 0.1667, 0.1667, 0.3299], ["H", 0.3333, 0.5, 0.3299], ["H", 0.5, 0.8333, 0.3299], ["H", 0.6667, 0.6667, 0.3299], ["H", 0.6667, 0.1667, 0.3299], ["H", 0.8333, 0.5, 0.3299], ["H", 0.0, 0.8333, 0.3299], ["H", 1.0, 0.3333, 0.3299], ["Ga", 0.9914, 0.4909, 0.996], ["Ga", 0.1676, 0.8304, 0.9993], ["Ga", 0.0022, 0.0033, 0.0004], ["Ga", 0.1693, 0.3337, 0.999], ["Ga", 0.3322, 0.6633, 0.9987], ["Ga", 0.3328, 0.1652, 0.0012], ["Ga", 0.4986, 0.5017, 0.0008], ["Ga", 0.6643, 0.8287, 0.0007], ["Ga", 0.5005, 0.9976, 0.9975], ["Ga", 0.666, 0.3411, 0.996], ["Ga", 0.8361, 0.6767, 0.9968], ["Ga", 0.8357, 0.1635, 0.009], ["N", 0.1613, 0.6595, 0.0115], ["N", 0.3363, 0.9979, 0.013], ["N", 0.1676, 0.1686, 0.0135], ["N", 0.3314, 0.4989, 0.0138], ["N", 0.498, 0.8332, 0.0125], ["N", 0.5, 0.3332, 0.0126], ["N", 0.6675, 0.6651, 0.0137], ["N", 0.8326, 0.9956, 0.0149], ["N", 0.6678, 0.1688, 0.0109], ["N", 0.8332, 0.5049, 0.011], ["N", 0.0043, 0.8371, 0.0124], ["N", 0.0026, 0.3328, 0.0132], ["Ga", 0.1657, 0.6653, 0.0522], ["Ga", 0.3334, 0.999, 0.0531], ["Ga", 0.1669, 0.1674, 0.0535], ["Ga", 0.3334, 0.5003, 0.0534], ["Ga", 0.4991, 0.8331, 0.0528], ["Ga", 0.5005, 0.3338, 0.053], ["Ga", 0.6674, 0.6659, 0.0533], ["Ga", 0.8332, 0.9969, 0.0549], ["Ga", 0.6636, 0.1672, 0.0533], ["Ga", 0.8336, 0.5016, 0.0517], ["Ga", 0.0003, 0.8328, 0.0528], ["Ga", 0.0037, 0.3369, 0.054], ["N", 0.0, 0.5, 0.0667], ["N", 0.1667, 0.8333, 0.0667], ["N", 0.0, 0.0, 0.0667], ["N", 0.1667, 0.3333, 0.0667], ["N", 0.3333, 0.6667, 0.0667], ["N", 0.3333, 0.1667, 0.0667], ["N", 0.5, 0.5, 0.0667], ["N", 0.6667, 0.8333, 0.0667], ["N", 0.5, 0.0, 0.0667], ["N", 0.6667, 0.3333, 0.0667], ["N", 0.8333, 0.6667, 0.0667], ["N", 0.8333, 0.1667, 0.0667], ["Ga", 0.0, 0.5, 0.1071], ["Ga", 0.1667, 0.8333, 0.1071], ["Ga", 0.0, 0.0, 0.1071], ["Ga", 0.1667, 0.3333, 0.1071], ["Ga", 0.3333, 0.6667, 0.1071], ["Ga", 0.3333, 0.1667, 0.1071], ["Ga", 0.5, 0.5, 0.1071], ["Ga", 0.6667, 0.8333, 0.1071], ["Ga", 0.5, 0.0, 0.1071], ["Ga", 0.6667, 0.3333, 0.1071], ["Ga", 0.8333, 0.6667, 0.1071], ["Ga", 0.8333, 0.1667, 0.1071], ["N", 0.1667, 0.6667, 0.1202], ["N", 0.3333, 1.0, 0.1202], ["N", 0.1667, 0.1667, 0.1202], ["N", 0.3333, 0.5, 0.1202], ["N", 0.5, 0.8333, 0.1202], ["N", 0.5, 0.3333, 0.1202], ["N", 0.6667, 0.6667, 0.1202], ["N", 0.8333, 1.0, 0.1202], ["N", 0.6667, 0.1667, 0.1202], ["N", 0.8333, 0.5, 0.1202], ["N", 0.0, 0.8333, 0.1202], ["N", 1.0, 0.3333, 0.1202], ["Ga", 0.1667, 0.6667, 0.1606], ["Ga", 0.3333, 1.0, 0.1606], ["Ga", 0.1667, 0.1667, 0.1606], ["Ga", 0.3333, 0.5, 0.1606], ["Ga", 0.5, 0.8333, 0.1606], ["Ga", 0.5, 0.3333, 0.1606], ["Ga", 0.6667, 0.6667, 0.1606], ["Ga", 0.8333, 1.0, 0.1606], ["Ga", 0.6667, 0.1667, 0.1606], ["Ga", 0.8333, 0.5, 0.1606], ["Ga", 0.0, 0.8333, 0.1606], ["Ga", 1.0, 0.3333, 0.1606], ["N", 0.0, 0.5, 0.1738], ["N", 0.1667, 0.8333, 0.1738], ["N", 0.0, 0.0, 0.1738], ["N", 0.1667, 0.3333, 0.1738], ["N", 0.3333, 0.6667, 0.1738], ["N", 0.3333, 0.1667, 0.1738], ["N", 0.5, 0.5, 0.1738], ["N", 0.6667, 0.8333, 0.1738], ["N", 0.5, 0.0, 0.1738], ["N", 0.6667, 0.3333, 0.1738], ["N", 0.8333, 0.6667, 0.1738], ["N", 0.8333, 0.1667, 0.1738], ["Ga", 0.0, 0.5, 0.2141], ["Ga", 0.1667, 0.8333, 0.2141], ["Ga", 0.0, 0.0, 0.2141], ["Ga", 0.1667, 0.3333, 0.2141], ["Ga", 0.3333, 0.6667, 0.2141], ["Ga", 0.3333, 0.1667, 0.2141], ["Ga", 0.5, 0.5, 0.2141], ["Ga", 0.6667, 0.8333, 0.2141], ["Ga", 0.5, 0.0, 0.2141], ["Ga", 0.6667, 0.3333, 0.2141], ["Ga", 0.8333, 0.6667, 0.2141], ["Ga", 0.8333, 0.1667, 0.2141], ["N", 0.1667, 0.6667, 0.2273], ["N", 0.3333, 1.0, 0.2273], ["N", 0.1667, 0.1667, 0.2273], ["N", 0.3333, 0.5, 0.2273], ["N", 0.5, 0.8333, 0.2273], ["N", 0.5, 0.3333, 0.2273], ["N", 0.6667, 0.6667, 0.2273], ["N", 0.8333, 1.0, 0.2273], ["N", 0.6667, 0.1667, 0.2273], ["N", 0.8333, 0.5, 0.2273], ["N", 0.0, 0.8333, 0.2273], ["N", 1.0, 0.3333, 0.2273], ["H", 0.3333, 1.0, 0.2483], ["H", 0.1667, 0.1667, 0.2483], ["H", 0.3333, 0.5, 0.2483], ["H", 0.5, 0.8333, 0.2483], ["H", 0.6667, 0.6667, 0.2483], ["H", 0.6667, 0.1667, 0.2483], ["H", 0.8333, 0.5, 0.2483], ["H", 0.0, 0.8333, 0.2483], ["H", 1.0, 0.3333, 0.2483], ["Ca", 0.4803, 0.7466, 0.8171], ["Ti", 0.3204, 0.7063, 0.8774], ["O", 0.5641, 0.3983, 0.6634], ["O", 0.6319, 0.808, 0.6151], ["Ca", 0.6682, 0.5398, 0.9374], ["Ti", 0.647, 0.5179, 0.6343], ["O", 0.3421, 0.8121, 0.8417], ["O", 0.3259, 0.0089, 0.7224], ["O", 0.988, 0.0308, 0.9635], ["Ca", 0.547, 0.191, 0.6386], ["O", 0.7715, 0.0048, 0.9231], ["Ca", 0.7681, 0.2237, 0.9457], ["O", 0.1813, 0.7772, 0.7916], ["O", 0.1978, 0.7408, 0.8951], ["O", 0.839, 0.72, 0.9599], ["O", 0.896, 0.9283, 0.7326], ["O", 0.9122, 0.9946, 0.7898], ["O", 0.3345, 0.6482, 0.9612], ["Ti", 0.9692, 0.316, 0.7494], ["O", 0.3051, 0.563, 0.793], ["Ca", 0.191, 0.7929, 0.7024], ["O", 0.0363, 0.7993, 0.734], ["O", 0.24, 0.9869, 0.84], ["O", 0.2985, 0.5555, 0.8508], ["O", 0.4979, 0.8363, 0.661], ["O", 0.7985, 0.0863, 0.6722], ["O", 0.3146, 0.9417, 0.6652], ["O", 0.0424, 0.4138, 0.7804], ["O", 0.0028, 0.0063, 0.6174], ["Ca", 0.674, 0.5812, 0.7735], ["O", 0.1973, 0.3717, 0.6151], ["O", 0.7112, 0.9614, 0.829], ["O", 0.8168, 0.3616, 0.6598], ["O", 0.728, 0.6189, 0.7221], ["O", 0.9577, 0.8952, 0.6787], ["Ca", 0.3075, 0.3017, 0.7547], ["O", 0.956, 0.9218, 0.911], ["O", 0.3097, 0.134, 0.9638], ["O", 0.502, 0.8266, 0.8836], ["O", 0.2256, 0.6666, 0.7363], ["Ti", 0.3296, 0.0006, 0.9462], ["O", 0.7636, 0.4396, 0.7887], ["Ti", 0.8961, 0.761, 0.7078], ["Ca", 0.7573, 0.4169, 0.7014], ["O", 0.6664, 0.3412, 0.9585], ["O", 0.0698, 0.3466, 0.6639], ["Ca", 0.8854, 0.1905, 0.8076], ["O", 0.679, 0.8413, 0.9641], ["Ti", 0.8853, 0.2549, 0.6504], ["Ti", 0.8057, 0.8724, 0.8181], ["O", 0.1738, 0.0481, 0.7716], ["Ti", 0.3483, 0.6439, 0.7584], ["Ca", 0.9749, 0.6137, 0.6444], ["Ca", 0.3423, 0.961, 0.7666], ["O", 0.3189, 0.5894, 0.9103], ["O", 0.5636, 0.1448, 0.6855], ["Ca", 0.7593, 0.8909, 0.8823], ["O", 0.1897, 0.6528, 0.6617], ["O", 0.3429, 0.1672, 0.6181], ["O", 0.4643, 0.9744, 0.6166], ["O", 0.2527, 0.1598, 0.6801], ["Ti", 0.3355, 0.4786, 0.942], ["O", 0.9374, 0.644, 0.6885], ["O", 0.3515, 0.5304, 0.6623], ["Ca", 0.4787, 0.0597, 0.8423], ["Ti", 0.397, 0.151, 0.6996], ["O", 0.6403, 0.6777, 0.906], ["Ti", 0.3251, 0.8341, 0.6391], ["Ti", 0.6067, 0.9996, 0.6836], ["O", 0.6394, 0.6701, 0.6598], ["O", 0.6565, 0.6987, 0.8116], ["Ti", 0.1639, 0.4483, 0.8205], ["O", 0.3497, 0.368, 0.9159], ["O", 0.9928, 0.4049, 0.8334], ["Ca", 0.1492, 0.6294, 0.9366], ["Ca", 0.5295, 0.8156, 0.9314], ["O", 0.9698, 0.4426, 0.9595], ["Ti", 0.9957, 0.9088, 0.7619], ["Ca", 0.1574, 0.9927, 0.644], ["Ca", 0.8529, 0.4931, 0.8328], ["O", 0.4654, 0.3069, 0.7202], ["O", 0.1863, 0.3395, 0.9607], ["Ca", 0.1817, 0.4897, 0.7029], ["O", 0.9037, 0.7522, 0.7821], ["O", 0.4907, 0.8094, 0.7699], ["Ca", 0.0919, 0.8737, 0.8821], ["O", 0.0349, 0.4897, 0.6168], ["O", 0.6608, 0.3838, 0.6135], ["Ti", 0.5039, 0.6897, 0.6416], ["O", 0.1347, 0.2768, 0.8183], ["O", 0.6192, 0.3042, 0.8371], ["O", 0.3906, 0.5365, 0.7358], ["O", 0.5, 0.5151, 0.6161], ["Ca", 0.4476, 0.5259, 0.8825], ["O", 0.5997, 0.9334, 0.715], ["O", 0.5064, 0.1064, 0.7966], ["Ca", 0.7139, 0.9452, 0.7534], ["Ca", 0.1262, 0.0751, 0.817], ["Ti", 0.8473, 0.9002, 0.9417], ["Ca", 0.3251, 0.3233, 0.6447], ["Ca", 0.522, 0.5263, 0.6992], ["O", 0.489, 0.5105, 0.963], ["Ca", 0.8199, 0.8894, 0.6433], ["O", 0.5011, 0.0082, 0.958], ["O", 0.9357, 0.4286, 0.7274], ["O", 0.0265, 0.6999, 0.8463], ["Ti", 0.5882, 0.2972, 0.7998], ["Ti", 0.1841, 0.5009, 0.6376], ["O", 0.3381, 0.6677, 0.6172], ["Ca", 0.0075, 0.6092, 0.7642], ["O", 0.8213, 0.1794, 0.617], ["O", 0.168, 0.8139, 0.6182], ["O", 0.2798, 0.0251, 0.9133], ["O", 0.1927, 0.8332, 0.9611], ["Ca", 0.1685, 0.1512, 0.9313], ["O", 0.823, 0.6645, 0.6196], ["O", 0.9266, 0.9128, 0.8464], ["O", 0.0996, 0.2856, 0.73], ["Ca", 0.0224, 0.1044, 0.6991], ["O", 0.8167, 0.166, 0.7626], ["O", 0.4816, 0.3638, 0.786], ["Ti", 0.1834, 0.807, 0.8279]]}, "definitions": "The barrier for holes is the channel's valence edge less the insulator's, and that for electrons is the insulator's conduction edge less the channel's. By our own rule, the glass's valence edge passes over one filled level for every 20 anions, which in oxides usually puts it 0.2 to 0.7 eV under the highest, and with nitrogen can put it further. Its conduction edge passes over up to as many empty levels that are spread over fewer than ten atoms.", "run_times": ["r²SCAN and HSE06 on the channel's crystal (4 atoms): 11 s on 16 vCPUs (Intel Xeon).", "melt, quench and vibrations of the glass with PET-MAD, 6 runs (108 atoms): 1,828 to 1,943 s each on 4 vCPUs (AMD EPYC).", "r²SCAN relaxation of the glass in the DFT code, 6 runs (108 atoms): 170 to 753 s each on 16 vCPUs (AMD EPYC, Intel Xeon).", "levels of the glass in the DFT code, once with HSE06 and twice with dielectric-dependent PBE0, 6 runs (108 atoms): 351 to 775 s each on 16 vCPUs (AMD EPYC, Intel Xeon).", "melt and quench of the insulator on the channel with PET-MAD, 10 runs (290 atoms): 640 to 1,522 s each on 16 vCPUs (AMD EPYC, Intel Xeon).", "r²SCAN relaxation of the stack in the DFT code, 10 runs (380 atoms): 439 to 1,402 s each on 16 vCPUs (Intel Xeon)."]}